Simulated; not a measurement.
{"formula": "Y2SiO5", "space_group": "C2/c", "property": "Seebeck coefficient against doping and temperature", "of": {"carriers": "electrons"}, "method": {"name": "Boltzmann equation at a constant relaxation time, on HSE06's bands with spin–orbit coupling, as our own script fitted them to its levels and r²SCAN's", "program": "The DFT code and BoltzTraP2 26.3.1", "known_error": "In our only tests with gaps over 1 eV in r²SCAN, on three oxides and TiCoSb, whose gaps reach 2.2 eV, it fell short of all 14 measured coefficients, typically by a third. Our checks add no k-points between the lines that a note describes, so a value can occasionally be off by several times what they show, above all where many bands cross near an edge, as in a supercell."}, "notes": ["Each mass is that of one parabolic band with as many electrons and the same conductivity or Seebeck coefficient.", "The values without an axis are for grains of all orientations side by side. In so low a symmetry the axes are the conductivity's principal ones, which are found anew at each doping and temperature.", "While one sign of carrier conducts, the coefficient depends on how the relaxation time changes with energy, and not on its length. The second set of values has scattering in proportion to the density of states, which in doped crystals missed measurements by more, nearly always falling short, and sometimes had the wrong sign.", "The highest power factor is sought among the dopings of 10¹⁷ to 10²¹ per cm³ that give the coefficient the carriers' own sign, and leave the Fermi level within 0.5 eV of the gap.", "Doping only moves the Fermi level in the static crystal's bands, which is crude at 10²¹ per cm³. Phonon drag and polarons are left out, and whether the crystal can be so doped or so heated isn't calculated.", "The remaining notes are on the crystal's structure and ground state.", "The gap in r²SCAN is typically 20 to 30% too narrow, by our tests."], "structure": {"cell": {"a": 14.431, "b": 6.739, "c": 10.426, "beta": 122.2}, "sites": [["Y", "8f", 0.0367, 0.2446, 0.4653], ["Y", "8f", 0.1416, 0.1234, 0.8352], ["Si", "8f", 0.1814, 0.4094, 0.3075], ["O", "8f", 0.0178, 0.0954, 0.8974], ["O", "8f", 0.0898, 0.4978, 0.1415], ["O", "8f", 0.1191, 0.2133, 0.3206], ["O", "8f", 0.2036, 0.1466, 0.6751], ["O", "8f", 0.2005, 0.4319, 0.9371]], "relaxed_in": "r²SCAN", "starting_structure": "a measured one from the Crystallography Open Database"}, "values": {"net_doping_per_cm3": [1e+18, 1e+19, 1e+20, 1e+21], "seebeck_coefficient_microvolt_per_K": {"300 K": [-418, -226, -76, -12], "600 K": [-509, -313, -136, -35], "900 K": [-566, -369, -183, -59]}, "seebeck_coefficient_with_scattering_by_density_of_states_microvolt_per_K": {"300 K": [-372, -182, -43, 55], "600 K": [-456, -260, -86, 54], "900 K": [-505, -308, -122, 36]}, "seebeck_coefficient_by_axis_microvolt_per_K": {"best conducting": {"300 K": [-420, -228, -79, -20], "600 K": [-516, -320, -145, -45], "900 K": [-577, -380, -196, -68]}, "second": {"300 K": [-418, -226, -76, -11], "600 K": [-508, -312, -133, -35], "900 K": [-562, -365, -179, -62]}, "third": {"300 K": [-417, -224, -73, 6], "600 K": [-504, -307, -128, -12], "900 K": [-554, -357, -169, -34]}}, "conductivity_over_relaxation_time_1e18_per_ohm_m_s": {"300 K": [0.048, 0.48, 4.4, 20], "600 K": [0.045, 0.44, 4.1, 19], "900 K": [0.039, 0.38, 3.5, 17]}, "conductivity_over_relaxation_time_by_axis_1e18_per_ohm_m_s": {"best conducting": {"300 K": [0.052, 0.52, 4.8, 31], "600 K": [0.049, 0.49, 4.6, 28], "900 K": [0.044, 0.44, 4.2, 25]}, "second": {"300 K": [0.047, 0.47, 4.2, 17], "600 K": [0.043, 0.43, 3.9, 17], "900 K": [0.037, 0.36, 3.3, 15]}, "third": {"300 K": [0.046, 0.46, 4.1, 13], "600 K": [0.042, 0.41, 3.7, 13], "900 K": [0.035, 0.34, 3.1, 12]}}, "fermi_level_above_the_conduction_band_bottom_eV": {"300 K": [-0.06, 0.01, 0.13, 0.44], "600 K": [-0.18, -0.05, 0.11, 0.41], "900 K": [-0.32, -0.14, 0.07, 0.38]}, "conductivity_mass_in_electron_masses": {"300 K": [0.58, 0.59, 0.64, 1.4], "600 K": [0.63, 0.64, 0.69, 1.5], "900 K": [0.73, 0.74, 0.8, 1.6]}, "seebeck_mass_in_electron_masses": {"300 K": [0.56, 0.56, 0.57, 0.4], "600 K": [0.57, 0.57, 0.57, 0.58], "900 K": [0.58, 0.58, 0.59, 0.66]}, "highest_power_factor_over_relaxation_time_1e10_W_per_m_K2_s": {"300 K": 3.0, "600 K": 7.6, "900 K": 12}, "doping_at_that_power_factor_per_cm3": {"300 K": 3e+19, "600 K": 9e+19, "900 K": 1e+20}, "seebeck_coefficient_at_that_power_factor_microvolt_per_K": {"300 K": -136, "600 K": -146, "900 K": -158}, "gap_of_these_bands_eV": 6.51}, "ground_state": {"method": "r²SCAN", "program": "dft", "energy_above_hull_meV_per_atom": 0, "magnetic_order": "none"}, "notes_on_the_results": {"notes": ["The bands are r²SCAN's, corrected by a fit to HSE06's own levels at 36 k-points. Near the edges the fit misses a point that is left out of it by about 2 meV, on average.", "The bands have a gap of 6.51 eV, against a gap of 5.46 eV in r²SCAN with spin–orbit coupling.", "Within 0.3 eV of their bottom, the conduction bands have minima at Γ (one valley).", "The sums count the calculated bands' states within 1.2 eV of the band edges, with BoltzTraP2's limit on the Fermi function's argument (fd._FD_XMAX) set to 60. For the second set, our script finds the mean squared velocity at each energy in bins of 0.005 meV, on up to eight randomly shifted k-meshes.", "BoltzTraP2 interpolated the bands from 474 k-points that symmetry leaves distinct, and misses further points near the edges by about 1 meV. The crystal's lattice planes lie up to 8.8 Å apart, so each k-point near a band edge was put on a line of 12 across the zone, at right angles to those planes. As a check, the sums were repeated with lines of half as many, and with a Fourier series that is smoother from one line to the next, each time with other random shifts. That changes the given tables of Seebeck coefficients and conductivities by 4% or less, with a coefficient's size taken as at least 86 μV/K and at most 500."]}, "run_times": {"this_property": ["r²SCAN+SOC single point with band energies, 11 runs (32 atoms, 30 k-points): from 18 s (bands at 5 k-points) to 5.4 min (bands at 67 k-points) on 16 vCPUs, summing to 22 min.", "Gaussian-process model of a hybrid's correction to the bands, 3 runs: 1 to 2 s each on 4 vCPUs (AMD EPYC), summing to 5 s.", "HSE06+SOC single point with band energies, 5 runs (32 atoms, 12 k-points, bands at 6 k-points, light settings): 1.7 to 2.1 min each on 32 vCPUs (AMD EPYC), summing to 9.7 min.", "BoltzTraP2, band interpolation and Boltzmann transport, 3 runs (32 atoms, 26 bands): from 39 s (474 irreducible k-points) to 48 s (255 irreducible k-points) on 4 vCPUs (Intel Xeon), summing to 2.2 min.", "BoltzTraP2, band interpolation and search for valleys (32 atoms, 26 bands, 148 irreducible k-points): 3 s on 4 vCPUs (Intel Xeon).", "Together these used 11 vCPU-hours."]}}